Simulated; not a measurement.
{"series": "Ions by the loss of O from MoO2(acac)ₙ, in the gas", "what_changes": "the number of acac ligands, n", "about": "These values are gathered from the members' own records, and the series may have further members that aren't given here. A pair of members is compared in the methods that have both. The methods disagree on it if two put it in opposite orders, each by more than any stated margin, and it's otherwise too close to tell if one is within that margin. Signs are counted likewise. A percentage is null where the mean size is within the margin. Agreement between methods doesn't show that they're right.", "quantities": [{"quantity": "the threshold at 0 K of dissociative attachment, with the electron on what is lost, in eV", "methods_and_checks": ["A threshold is the least energy that an electron has to bring for the parts at rest, with no barrier or resonance calculated, and a negative one means that the step gives out energy. Single points in PySCF, in a triple-zeta basis with diffuse functions (quadruple zeta for CCSD(T)), on ωB97X-D3(BJ) structures, with a shared spin–orbit shift and, unless the value is vertical, zero-point energy. A member may never have been made. Each ion has the lowest form that any start reached. Other isomers weren't searched for, and may lie lower. Thresholds of attachment aren't checked against measurements."], "members": [{"member": "e⁻ + MoO2 → MoO + O⁻", "note": "CCSD(T) is unsure, since its triples move it by 0.61 eV for this value.", "ωB97M-V": 4.78, "PBE0-D3(BJ)": 4.79, "r²SCAN-D4": 5.06, "B2GP-PLYP-D3(BJ)": 5.27, "CCSD(T)": 5.08}, {"member": "e⁻ + MoO2(acac) → MoO(acac) + O⁻", "note": "The quartet of MoO(acac) lies too close to its doublet to be sure of its spin.", "ωB97M-V": 4.9, "PBE0-D3(BJ)": 4.97, "r²SCAN-D4": 5.2, "B2GP-PLYP-D3(BJ)": 5.31}, {"member": "e⁻ + MoO2(acac)2 → MoO(acac)2 + O⁻", "note": "ωB97M-V lies 0.37 eV outside the other functionals' range for this value, so the main value is unsure. In smaller compounds of transition metals where it did so, CCSD(T) usually lay towards the others.", "ωB97M-V": 3.52, "PBE0-D3(BJ)": 3.88, "r²SCAN-D4": 4.48, "B2GP-PLYP-D3(BJ)": 4.36}], "agreement": {"margin": 0.05, "all methods": {"on_each_member's_sign": {"agree": 3, "disagree": 0}, "on_each_pair's_order": {"agree": 2, "disagree": 0, "too_close_to_tell": 1}}, "PBE0-D3(BJ) against ωB97M-V": {"on_each_member's_sign": {"agree": 3, "disagree": 0}, "on_each_pair's_order": {"agree": 3, "disagree": 0}, "mean_difference": 0.147, "mean_absolute_difference_as_percent_of_the_mean_size": 3.3, "mean_absolute_difference_in_changes_between_members_as_percent_of_their_mean_size": 25.4}, "r²SCAN-D4 against ωB97M-V": {"on_each_member's_sign": {"agree": 3, "disagree": 0}, "on_each_pair's_order": {"agree": 3, "disagree": 0}, "mean_difference": 0.513, "mean_absolute_difference_as_percent_of_the_mean_size": 11.7, "mean_absolute_difference_in_changes_between_members_as_percent_of_their_mean_size": 49.3}, "B2GP-PLYP-D3(BJ) against ωB97M-V": {"on_each_member's_sign": {"agree": 3, "disagree": 0}, "on_each_pair's_order": {"agree": 2, "disagree": 0, "too_close_to_tell": 1}, "mean_difference": 0.58, "mean_absolute_difference_as_percent_of_the_mean_size": 13.2, "mean_absolute_difference_in_changes_between_members_as_percent_of_their_mean_size": 31.2}}}, {"quantity": "the threshold at 0 K of dissociative ionisation, in eV", "methods_and_checks": ["A threshold is the least energy that an electron has to bring for the parts at rest, with no barrier or resonance calculated, and a negative one means that the step gives out energy. Single points in PySCF, in a triple-zeta basis with diffuse functions (quadruple zeta for CCSD(T)), on ωB97X-D3(BJ) structures, with a shared spin–orbit shift and, unless the value is vertical, zero-point energy. A member may never have been made. Each ion has the lowest form that any start reached. Other isomers weren't searched for, and may lie lower. The check that follows covers only the members that are marked as within it. On 16 measured thresholds of dissociative ionisation (of halomethanes, three hydrides and three carbonyls), ωB97M-V is off by a mean of 0.25 eV (2.1%), which passes the limit of 3% that was set beforehand, as do its trends."], "members": [{"member": "e⁻ + MoO2 → MoO⁺ + O + 2 e⁻", "note": "The methods disagree on the spin of MoO⁺: the doublet is lower in ωB97M-V, by up to 0.10 eV. The relaxed MoO⁺ is taken as the quartet in every method. CCSD(T) is unsure, since its triples move it by 0.70 eV for this value.", "ωB97M-V": 13.79, "PBE0-D3(BJ)": 13.79, "r²SCAN-D4": 14.23, "B2GP-PLYP-D3(BJ)": 14.04, "CCSD(T)": 13.89}, {"member": "e⁻ + MoO2(acac) → MoO(acac)⁺ + O + 2 e⁻", "ωB97M-V": 12.84, "PBE0-D3(BJ)": 12.79, "r²SCAN-D4": 13.19, "B2GP-PLYP-D3(BJ)": 13.14}, {"member": "e⁻ + MoO2(acac)2 → MoO(acac)2⁺ + O + 2 e⁻", "ωB97M-V": 10.69, "PBE0-D3(BJ)": 10.59, "r²SCAN-D4": 11.05, "B2GP-PLYP-D3(BJ)": 11.13}], "agreement": {"margin": 0.05, "all methods": {"on_each_member's_sign": {"agree": 3, "disagree": 0}, "on_each_pair's_order": {"agree": 3, "disagree": 0}}, "PBE0-D3(BJ) against ωB97M-V": {"on_each_member's_sign": {"agree": 3, "disagree": 0}, "on_each_pair's_order": {"agree": 3, "disagree": 0}, "mean_difference": -0.05, "mean_absolute_difference_as_percent_of_the_mean_size": 0.4, "mean_absolute_difference_in_changes_between_members_as_percent_of_their_mean_size": 3.2}, "r²SCAN-D4 against ωB97M-V": {"on_each_member's_sign": {"agree": 3, "disagree": 0}, "on_each_pair's_order": {"agree": 3, "disagree": 0}, "mean_difference": 0.383, "mean_absolute_difference_as_percent_of_the_mean_size": 3.1, "mean_absolute_difference_in_changes_between_members_as_percent_of_their_mean_size": 2.9}, "B2GP-PLYP-D3(BJ) against ωB97M-V": {"on_each_member's_sign": {"agree": 3, "disagree": 0}, "on_each_pair's_order": {"agree": 3, "disagree": 0}, "mean_difference": 0.33, "mean_absolute_difference_as_percent_of_the_mean_size": 2.7, "mean_absolute_difference_in_changes_between_members_as_percent_of_their_mean_size": 6.1}}}, {"quantity": "the threshold at 0 K of dissociative attachment, with the electron on what remains, in eV", "methods_and_checks": ["A threshold is the least energy that an electron has to bring for the parts at rest, with no barrier or resonance calculated, and a negative one means that the step gives out energy. Single points in PySCF, in a triple-zeta basis with diffuse functions (quadruple zeta for CCSD(T)), on ωB97X-D3(BJ) structures, with a shared spin–orbit shift and, unless the value is vertical, zero-point energy. A member may never have been made. Each ion has the lowest form that any start reached. Other isomers weren't searched for, and may lie lower. Thresholds of attachment aren't checked against measurements."], "members": [{"member": "e⁻ + MoO2 → MoO⁻ + O", "note": "The methods disagree on the spin of MoO⁻: the sextet is lower in PBE0-D3(BJ) and r²SCAN-D4, by up to 0.23 eV. The relaxed MoO⁻ is taken as the quartet in every method.", "ωB97M-V": 5.07, "PBE0-D3(BJ)": 5.24, "r²SCAN-D4": 5.67, "B2GP-PLYP-D3(BJ)": 5.59, "CCSD(T)": 5.24}, {"member": "e⁻ + MoO2(acac) → MoO(acac)⁻ + O", "note": "In ωB97M-V, MoO(acac)⁻ is a mixture of spins (⟨S²⟩ is 0.64, against 0.00 for a pure singlet), and no energy is corrected for that.", "ωB97M-V": 5.4, "PBE0-D3(BJ)": 5.35, "r²SCAN-D4": 5.59, "B2GP-PLYP-D3(BJ)": 5.86}, {"member": "e⁻ + MoO2(acac)2 → MoO(acac)2⁻ + O", "note": "The methods disagree on the spin of MoO(acac)2⁻: the doublet is lower in ωB97M-V, by up to 0.23 eV. The relaxed MoO(acac)2⁻ is taken as the quartet in every method.", "ωB97M-V": 4.71, "PBE0-D3(BJ)": 4.39, "r²SCAN-D4": 4.72, "B2GP-PLYP-D3(BJ)": 5.25}], "agreement": {"margin": 0.05, "all methods": {"on_each_member's_sign": {"agree": 3, "disagree": 0}, "on_each_pair's_order": {"agree": 2, "disagree": 1}}, "PBE0-D3(BJ) against ωB97M-V": {"on_each_member's_sign": {"agree": 3, "disagree": 0}, "on_each_pair's_order": {"agree": 3, "disagree": 0}, "mean_difference": -0.0667, "mean_absolute_difference_as_percent_of_the_mean_size": 3.6, "mean_absolute_difference_in_changes_between_members_as_percent_of_their_mean_size": 71.0}, "r²SCAN-D4 against ωB97M-V": {"on_each_member's_sign": {"agree": 3, "disagree": 0}, "on_each_pair's_order": {"agree": 2, "disagree": 1}, "mean_difference": 0.267, "mean_absolute_difference_as_percent_of_the_mean_size": 5.3, "mean_absolute_difference_in_changes_between_members_as_percent_of_their_mean_size": 85.5}, "B2GP-PLYP-D3(BJ) against ωB97M-V": {"on_each_member's_sign": {"agree": 3, "disagree": 0}, "on_each_pair's_order": {"agree": 3, "disagree": 0}, "mean_difference": 0.507, "mean_absolute_difference_as_percent_of_the_mean_size": 10.0, "mean_absolute_difference_in_changes_between_members_as_percent_of_their_mean_size": 11.6}}}]}